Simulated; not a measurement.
{"formula": "K3UI2Br6", "space_group": "C2/m", "property": "Bader charges", "method": {"name": "r²SCAN+U (U = 1 eV on uranium), with Bader's analysis of the density", "program": "our DFT code", "known_error": "In our tests on over 100 crystals, our DFT code's and VASP's mean charges of an element differed by 0.01 e in the median, and by about 0.3 e at most, in perchlorates, where our DFT code's match a calculation with all the electrons."}, "notes": ["A Bader charge is not an oxidation state: in a salt it's usually smaller, and in an alloy it also counts how the atoms share the space.", "Our own script averages the atoms' charges, and gives any maximum of the density on a bond between two like atoms of a non-metal or metalloid to those atoms.", "The values leave out spin–orbit coupling.", "The remaining notes are on the crystal's structure and ground state.", "The ground state's moments on uranium are the spins alone, without the orbital moments that spin–orbit coupling brings. The real moments on uranium, and their order, may be quite different, or they may vanish.", "The ground state's two gaps alone don't show whether spin–orbit coupling has inverted the bands.", "In our tests on UO₂, CeO₂ and CeF₃, the gap in r²SCAN+U was about 1 to 3 eV too narrow (against the measured gaps in Chen and Kaltsoyannis, J. Phys. Chem. C 126, 11426, 2022; Lukens et al., Chemical Science, 2023; and Itoh et al., Journal of Luminescence, 2009).", "With spin–orbit coupling a gap in r²SCAN+U is usually too narrow, unless the bands are inverted, so it needn't be nearer the real one than the gap without.", "r²SCAN+U can choose the wrong magnetic order, or give one to a crystal that really has none."], "caution": "The crystal's structure or ground state is in some doubt; see the notes after the results.", "structure": {"cell": {"a": 17.056, "b": 9.389, "c": 6.277, "beta": 90.21}, "sites": [["K", "2a", 0, 0, 0], ["K", "4f", 0.25, 0.25, 0.5], ["U", "2d", 0, 0.5, 0.5], ["I", "4i", 0.192, 0, 0.1337], ["Br", "4i", 0.3712, 0, 0.7477], ["Br", "8j", 0.0685, 0.2943, 0.7402]], "relaxed_in": "r²SCAN+U (U = 1 eV on uranium)", "starting_structure": "a calculated one from the Alexandria database"}, "values": {"mean_charges_e": {"K": 0.86, "U": 2.3, "I": -0.78, "Br": -0.55}, "mean_basin_volumes_Å3": {"K": 23.8, "U": 18.9, "I": 66.4, "Br": 41.7}}, "ground_state": {"method": "r²SCAN+U", "program": "our DFT code", "energy_above_hull_meV_per_atom": 96, "magnetic_order": "ferromagnetic", "kind_of_order_is_decided_in_this_method": false}, "notes_on_the_results": {"notes": ["The basins leave out 6% of the cell, where the density is under 0.001 electrons per bohr³.", "The remaining notes are on the crystal's structure and ground state.", "The crystal's relaxation began in space group P-1 with 12 atoms in the primitive cell, and ended within 0.03 Å of the higher symmetry of space group C2/m.", "The magnetic order is undecided, since the lowest states are too close to rank with confidence."]}, "run_times": {"this_property": ["Our DFT code, r²SCAN+U single point with Bader charges (12 atoms, 96 k-points, spin-polarised): 93 s on 16 vCPUs (Intel Xeon)."]}}